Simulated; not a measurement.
{"formula": "ScCoGe", "space_group": "Pnma", "property": "surface energy and work function", "of": {"face": "(0 0 1)", "termination": "Sc, with Ge at 0.66 Å beneath it as cut"}, "method": {"name": "r²SCAN on a slab", "program": "dft", "known_error": "In our r²SCAN tests on four faces of Fe and Ni, work functions were 0.25 to 1.0 eV too low, and Fe's mean surface energy matched measurement; other magnets' are untested."}, "notes": ["The slab was started in the crystal's magnetic order, and no other was tried at the face.", "The surface stress is rough: in our test on one face of a metal, it went from 0.8 to 1.9 N/m with the mesh and the thickness.", "The moments are sizes, for each element's outermost atoms, however deep those lie. Each is within a sphere whose radius is about 0.4 of its atom's shortest bond, so a change in that bond at the face changes the value by that alone.", "The cut breaks 22.6 Sc–Co (2.70 to 2.78 Å), 22.6 Sc–Ge (2.81 to 3.11 Å), 7.5 Co–Ge (2.47 Å) and 7.5 Sc–Sc (3.33 Å) bonds per nm², for the two new faces together.", "The slab is bare and stoichiometric. A learned potential (PET-OMat) chose its cut and starting positions, from which r²SCAN relaxed it. A reconstruction may have been missed, and no other thickness was tried.", "The remaining notes are on the crystal's structure and ground state.", "r²SCAN can give a metal moments that are too large, or that the real one lacks, and can choose the wrong order."], "caution": "The crystal's structure or ground state is in some doubt; see the notes after the results.", "structure": {"cell": {"a": 6.534, "b": 4.069, "c": 6.952}, "sites": [["Sc", "4c", 0.0096, 0.25, 0.2036], ["Co", "4c", 0.3468, 0.25, 0.9401], ["Ge", "4c", 0.2134, 0.25, 0.608]], "relaxed_in": "r²SCAN", "starting_structure": "a calculated one from the Materials Project", "slab": {"atoms": 48, "thickness_A": 13.9, "surface_cell": {"a": 6.53, "b": 8.14, "gamma": 90.4}}}, "values": {"surface_energy_J_per_m2": 1.97, "work_function_eV": 2.96, "tensile_surface_stress_averaged_over_directions_N_per_m": 0.8, "outer_atoms_move_out_from_slab_middle_A": {"Sc": -0.24}, "moment_within_spheres_of_topmost_atoms_μB": {"Co": 1.55}, "their_moment_within_spheres_in_the_crystal_μB": {"Co": 0.98}}, "ground_state": {"method": "r²SCAN", "program": "dft", "energy_above_hull_meV_per_atom": 0, "magnetic_order": "antiferromagnetic"}, "notes_on_the_results": {"notes": ["The remaining notes are on the crystal's structure and ground state.", "Learned potentials relaxed some other structures of this formula and put them higher, and DFT didn't calculate them, so one may still be lower.", "In its magnetic order, a distortion strains the crystal by up to 0.4% and shifts atoms by up to 0.01 Å, which is averaged out in the structure that is given."]}, "run_times": {"this_property": ["The learned potential PET-OMat, first guess at the structure, which DFT may not use (24 atoms): 9 s on 4 vCPUs (AMD EPYC).", "The learned potential PET-OMat, screening and relaxations of candidate slabs, 3 runs (at most 96 atoms): from 93 s (1 face) to 4.2 min (11 faces) on 16 vCPUs (AMD EPYC), summing to 7.9 min.", "r²SCAN relaxation in a fixed cell, 3 runs (spin-polarised, cell with vacuum): from 2.5 min (48 atoms, 30 k-points, 5 steps) to 4.2 min (48 atoms, 30 k-points, 8 steps) on 16 vCPUs (AMD EPYC), summing to 9.8 min.", "r²SCAN single point, 6 runs (spin-polarised): from 2.0 min (24 atoms, 560 k-points) to 5.8 min (48 atoms, 56 k-points, cell with vacuum) on 16 vCPUs (AMD EPYC), summing to 23 min.", "Together these used 11 vCPU-hours.", "These runs were for 3 cuts of its faces together."]}}